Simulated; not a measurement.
{"formula": "CaMgSi2O6", "space_group": "C2/c", "property": "point defect", "of": {"defect": "Pr on Ca's site"}, "method": {"name": "r²SCAN supercell at one k-point, searched from several starting structures in PBEsol, corrected for its size, and set against HSE06's band edges, with the 4f electrons of Pr held in the core, as many as Pr³⁺ has", "program": "VASP 6.6.1, with our DFT code for the band edges and the permittivity, and pydefect 0.10.1 for the correction", "known_error": "This sort of defect wasn't checked systematically, but donors' levels deeper than 0.1 eV were 0.4 eV from measured ones on average, and anion vacancies' 0.6 eV; any level at which the 4f shell of Pr gains or loses an electron is missing, and so is any charge that needs one; formation energies were 0.5 eV off for Schottky and Frenkel pairs, nearly all in halides, and a like calculation of neutral oxygen vacancies was 0.8 eV off."}, "notes": ["Charges from +1 to −1 were calculated, in a supercell of 60 atoms whose images lie 9.6 Å apart. There, at one mean-value k-point, away from Γ, VASP relaxed ten defect structures with PBEsol, and then, with r²SCAN, the best at each charge that the defect held. A relaxation stops, often at its first step in the second functional, once it is predicted to gain under 4 meV more in the first or 8 meV in the second, and that gain is counted. One that runs out of steps may have up to 50 meV left. The size correction (after Kumagai and Oba) uses a static permittivity of 6.0 to 7.0 by axis.", "Only the nearest neighbours are listed, so longer bonds may be left out.", "The remaining notes are on the crystal's structure and ground state.", "The gap in r²SCAN is typically 20 to 30% too narrow, by our tests."], "caution": "Some of these results are doubtful; see the notes after them.", "values": {"stable_charges": null, "transition_levels": null, "formation_energy_with_fermi_level_at_valence_band_top_eV": null, "formation_energy_with_fermi_level_in_mid_gap_eV": null}, "structure": {"cell": {"a": 10.012, "b": 9.699, "c": 5.505, "beta": 110.84}, "sites": [["Ca", "4e", 0, 0.107, 0.25], ["Mg", "4e", 0, 0.7601, 0.25], ["Si", "8f", 0.1996, 0.417, 0.1987], ["O", "8f", 0.1143, 0.2751, 0.1114], ["O", "8f", 0.1272, 0.096, 0.6861], ["O", "8f", 0.1547, 0.4882, 0.4315]], "relaxed_in": "r²SCAN", "starting_structure": "a calculated one from the Materials Project"}, "ground_state": {"method": "r²SCAN", "program": "our DFT code", "energy_above_hull_meV_per_atom": 80, "magnetic_order": "none"}, "notes_on_the_results": {"notes": ["The band edges are HSE06's, by our DFT code, 6.5 eV apart. Aligned by the mean electrostatic potential, HSE06's valence-band top lies 0.84 eV below r²SCAN's, and its conduction-band bottom 0.30 eV above r²SCAN's, whose gap is 5.36 eV with the supercell's settings. Unless it is said below, a deep level stays put while those edges move, so its depth changes by that edge's shift.", "The defect's levels aren't settled, since at a charge of −1 the whole cell rearranged. Started from the same rearrangement, the perfect supercell gains nothing that matters in PBEsol, so the rearrangement is the defect's own, and reaches too far for this cell.", "The study goes on without counting those runs of the defect, so none of the numbers below is settled. That leaves no calculated state at a charge of −1, though one there may be stable. It may lie far lower, so any formation energy below may be far too high, and any charge beyond those that were calculated is a guess. As the Fermi level rises through the gap, the defect's charge goes from +1 to 0. (+1/0) lies 5.24 eV above the valence-band top and 1.27 eV below the conduction-band bottom: its electron traps itself on and around one Si (one with 4 O neighbours). That comes from the closed shell's own orbital, counted from the band edge, which avoids the self-interaction that spreads such a carrier. This level moves with that edge, so HSE06's shift is no part of its depth. In our tests an electron that spreads this far over its neighbours came out up to 1 eV deeper than in HSE06, where that charge often wasn't stable. A missing state could only deepen the donor level.", "At a charge of +1, it has 6 O at 2.30 to 2.49 Å, where Ca had 6 O at 2.27 to 2.44 Å. At a charge of 0 the defect has the trapped electron. 36% of its orbital is on one Si, with 47% in all on three O nearby. The Si's 4 bonds to O, of 1.59 to 1.66 Å, lengthen by between 0.03 and 0.38 Å. At one O, the angle between its two bonds closes from 149° to 130°.", "Formation energy, not settled: −0.21 eV with the Fermi level in mid-gap (−3.46 eV at the valence-band top and 1.77 eV at the conduction-band bottom), under the conditions of growth that favour the defect most, with chemical potentials, counted from the elements at 0 K, of −2.99 eV for Pr and −2.79 eV for Ca, in equilibrium with elemental Si, solid CaSiO₃ from the Materials Project, solid SiO₂ from the Materials Project and solid CaPr₄Si₃O₁₃ (structure by analogy). Where the energy is below zero, the defect would form until it had moved the Fermi level. The competing phases have Pr only as trivalent, so a real phase with another valence could raise the defect's least cost. These energies put the crystal 65 meV per atom above its competing phases of other formulas, so it is taken as level with them, which narrows the chemical potentials' range or fixes them.", "At a charge of 0 the defect can capture a hole from the valence-band top, which frees 5.24 eV. Its luminescence isn't settled, since its levels aren't, so these numbers are only for information. The atoms then move, by 6.4 amu^½ Å in mass-weighted distance, and give 3.20 eV to phonons, so the emission peaks at 2.04 eV. Of that relaxation, 0.47 eV is the correction for the cell's size, mostly for the ions' polarisation beyond it. The motion and its forces are only those within the cell. By the forces that set off that motion, the phonons' mean energy is 50 meV, and so the Huang–Rhys factor is 64. That makes the band 0.94 eV wide at half its height in the cold, and 1.09 eV at 300 K. The two states' parabolas cross 0.33 eV up, which is the classical barrier to capture without light. Any error in HSE06's gap passes into these energies.", "At a charge of −1 at least one starting structure didn't settle, or rearranged the whole cell, and is left out. The 4f electrons of Pr are held in the core, so any band edge, level or trapping that they would bring is left out.", "These further numbers aren't settled. A state at a charge of −1 isn't counted, since the whole cell rearranged. If it is counted, then by r²SCAN's own states, at +1, 0 and −1, without the trapped one, (+1/−1) lies 1.15 eV below the conduction-band bottom.", "The remaining notes are on the crystal's structure and ground state.", "The crystal lies 80 meV per atom above another structure of this formula, a measured one (COD 1000007) in space group C2/c too but with its atoms arranged differently."]}, "run_times": {"this_property": ["Our DFT code, r²SCAN single point (20 atoms, 36 k-points): 12 s on 4 vCPUs (AMD EPYC).", "Our DFT code, HSE06 single point with band energies (20 atoms, 24 k-points, bands at 1 k-point): 49 s on 16 vCPUs (AMD EPYC).", "Our DFT code, r²SCAN single point with band energies (20 atoms, 75 k-points, bands at 4 k-points): 17 s on 4 vCPUs (AMD EPYC).", "Our DFT code, r²SCAN DFPT Γ-point phonons, permittivity and Born charges with their ground state (20 atoms, 36 k-points, further k-points of its own for the field's response): 26 s on 16 vCPUs (AMD EPYC).", "pydefect, finite-size charge corrections, 16 runs: 2 to 4 s each on 4 vCPUs (AMD EPYC), summing to 44 s.", "Its runs, timed or not, include those on the perfect crystal, and any on an element, but not those behind its hull of competing phases."]}}